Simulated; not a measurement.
{"formula": "Co4Ir", "space_group": "I4/m", "property": "optical response and colour of a metal", "method": {"name": "r²SCAN", "program": "dft", "known_error": "In our tests on 21 metals, its reflectance near 633 nm missed the measured one by 4 percentage points in the median, but by 19 to 28 in copper, TiN and AuAl₂, and in an earlier test by 38 in VN."}, "notes": ["The spectrum is that of independent particles, without local fields or spin–orbit coupling. The free electrons' damping isn't calculated, but taken as 0.1 eV. The transitions between bands are smeared by 0.1 eV, and their lifetimes, which would smooth peaks and dips, are left out.", "A reflectance is a flat surface's at normal incidence, and the colour is that of its mirror reflection in daylight. They and ε are means over polarisations. The film is free-standing and has that mean ε, and the sunlight is AM1.5G. The sphere is far smaller than the wavelength, and a value for a range is a mean over photon energy. The dip is the lowest clear local minimum from 390 to 750 nm, and its place is only rough.", "These are the figures of the magnetic order that is given, and can change much with that order. The plasma energy and colour can be far off if the moments are false.", "The lowest plasmon is taken as the first energy at which ε₁ rises through zero with an ε₂ under 2, or under 5 if that zero is sharp.", "The remaining notes are on the crystal's structure and ground state.", "r²SCAN puts the magnetic metals Cr, Fe and Co too low in energy beside many of their compounds, so one that has been made can seem unstable, most of all where that element is among its competing phases.", "The magnetic orders were compared without spin–orbit coupling, which is strong on Ir, and can change which is lowest.", "r²SCAN can give a metal moments that are too large, or that the real one lacks, and can choose the wrong order."], "values": {"unscreened_plasma_energy_of_free_electrons_eV": 6.08, "least_unscreened_plasma_energy_over_polarisations_eV": 5.98, "polarisation_of_plasmon_and_onset": "none, as they are those of the mean ε", "lowest_plasmon_eV": null, "interband_onset_eV": null, "reflectance_percent": {"450 nm": 59, "550 nm": 62, "633 nm": 63, "650 nm": 63}, "permittivity_at_633_nm": {"ε1": -6.4, "ε2": 26}, "dip_in_reflectance": {"wavelength_nm": 430, "reflectance_percent": 59}, "interband_ε2": {"0.5 eV": 75, "0.75 eV": 51, "1 eV": 42, "1.25 eV": 34, "1.5 eV": 29, "2 eV": 25, "3 eV": 18, "5 eV": 6.0}, "plasmonic_quality_−ε1/ε2_at_633_nm": 0.25, "colour_CIELAB": {"L*": 83, "a*": -1, "b*": 3, "C*": 3}, "sunlight_absorbed_by_an_opaque_piece_percent": 32, "daylight_through_a_10_nm_film_percent": 17, "width_of_hyperbolic_range_eV": 0.0, "absorption_of_a_small_sphere_in_water_um2_per_um3": {"400 to 700 nm": 12, "700 to 1350 nm": 3.9}, "mean_interband_ε2_from_800_to_2500_nm": 43}, "structure": {"cell": {"a": 5.714, "c": 3.61}, "sites": [["Co", "8h", 0.1956, 0.4016, 0], ["Ir", "2a", 0, 0, 0]], "relaxed_in": "r²SCAN", "starting_structure": "a calculated one from the Alexandria database"}, "ground_state": {"method": "r²SCAN", "program": "dft", "energy_above_hull_meV_per_atom": 23, "magnetic_order": "ferromagnetic"}, "notes_on_the_results": {"notes": ["The DFT code found the electrons' ground state again for the spectrum, with its own PAW datasets, at the structure that an earlier build had relaxed. The spectrum's ε₁ includes, at each photon energy, the part from the empty bands above those that are summed, and from the atoms' cores where their datasets allow that.", "The free electrons' plasma energy is 6.08 eV (6.0 across c and 6.3 along c). The mean ε₁ first rises through zero at 10.00 eV, but with an ε₂ of 2.7 that is too damped to count as a plasmon. With such a loss a zero counts only if its width is under a fifth of its energy, and this one's width is 9.46 eV. The mean ε has no plasmon up to 24 eV.", "The mean ε₂ of the transitions between bands is already over 1 at 0.3 eV, the lowest energy that is looked at, so no onset is given.", "The absorption of a small sphere of it in water has no strong, clear peak between 0.5 and 5 eV, but rises to 86 μm² per μm³ by 5 eV. The sphere's plasmon needs ε₁ near −3.5 and a small ε₂."]}, "run_times": {"this_property": ["r²SCAN single point with independent-particle optics (5 atoms, 1,440 k-points, 45 empty bands, k·p interpolation between 720 of the k-points, spin-polarised): 1.8 min on 16 vCPUs (Intel Xeon)."]}}